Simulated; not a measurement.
{"series": "The ions of SiMe₄₋ₙ(vinyl)ₙ, in the gas", "what_changes": "the number of Me ligands that vinyl replaces, n", "about": "These values are gathered from the members' own records, and the series may have further members that aren't given here. A pair of members is compared in the methods that have both. The methods disagree on it if two put it in opposite orders, each by more than any stated margin, and it's otherwise too close to tell if one is within that margin. Signs are counted likewise. A percentage is null where the mean size is within the margin. Agreement between methods doesn't show that they're right.", "quantities": [{"quantity": "the vertical ionisation energy, in eV", "methods_and_checks": ["Single points in PySCF, in a triple-zeta basis with diffuse functions (quadruple zeta for CCSD(T)), on ωB97X-D3(BJ) structures, with a shared spin–orbit shift and, unless the value is vertical, zero-point energy. A member may never have been made. The check that follows covers only the members that are marked as within it. On 58 measured vertical ionisation energies of main-group molecules (all closed-shell, and mostly halides, hydrides and organics), ωB97M-V is off by a mean of 0.14 eV (1.3%), which passes the limit of 3% that was set beforehand, as do its trends."], "members": [{"member": "SiMe4", "ωB97M-V": 10.4, "PBE0-D3(BJ)": 10.12, "r²SCAN-D4": 9.9, "B2GP-PLYP-D3(BJ)": 10.42, "CCSD(T)": 10.64}, {"member": "SiMe3(vinyl)", "ωB97M-V": 9.71, "PBE0-D3(BJ)": 9.43, "r²SCAN-D4": 9.26, "B2GP-PLYP-D3(BJ)": 9.78, "CCSD(T)": 9.94}, {"member": "Si(vinyl)4", "ωB97M-V": 9.65, "PBE0-D3(BJ)": 9.2, "r²SCAN-D4": 8.94, "B2GP-PLYP-D3(BJ)": 9.71, "CCSD(T)": 9.85}], "agreement": {"margin": 0.05, "all methods": {"on_each_member's_sign": {"agree": 3, "disagree": 0}, "on_each_pair's_order": {"agree": 3, "disagree": 0}}, "PBE0-D3(BJ) against ωB97M-V": {"on_each_member's_sign": {"agree": 3, "disagree": 0}, "on_each_pair's_order": {"agree": 3, "disagree": 0}, "mean_difference": -0.337, "mean_absolute_difference_as_percent_of_the_mean_size": 3.4, "mean_absolute_difference_in_changes_between_members_as_percent_of_their_mean_size": 22.7}, "r²SCAN-D4 against ωB97M-V": {"on_each_member's_sign": {"agree": 3, "disagree": 0}, "on_each_pair's_order": {"agree": 3, "disagree": 0}, "mean_difference": -0.553, "mean_absolute_difference_as_percent_of_the_mean_size": 5.6, "mean_absolute_difference_in_changes_between_members_as_percent_of_their_mean_size": 34.7}, "B2GP-PLYP-D3(BJ) against ωB97M-V": {"on_each_member's_sign": {"agree": 3, "disagree": 0}, "on_each_pair's_order": {"agree": 3, "disagree": 0}, "mean_difference": 0.05, "mean_absolute_difference_as_percent_of_the_mean_size": 0.5, "mean_absolute_difference_in_changes_between_members_as_percent_of_their_mean_size": 6.7}, "CCSD(T) against ωB97M-V": {"on_each_member's_sign": {"agree": 3, "disagree": 0}, "on_each_pair's_order": {"agree": 3, "disagree": 0}, "mean_difference": 0.223, "mean_absolute_difference_as_percent_of_the_mean_size": 2.3, "mean_absolute_difference_in_changes_between_members_as_percent_of_their_mean_size": 5.3}}}, {"quantity": "the adiabatic ionisation energy, in eV", "methods_and_checks": ["Single points in PySCF, in a triple-zeta basis with diffuse functions (quadruple zeta for CCSD(T)), on ωB97X-D3(BJ) structures, with a shared spin–orbit shift and, unless the value is vertical, zero-point energy. A member may never have been made. Each ion has the lowest form that any start reached. Other isomers weren't searched for, and may lie lower. The check that follows covers only the members that are marked as within it. On 34 measured adiabatic ionisation energies of main-group molecules (mostly small hydrides, halides and alkyls, and none of Ga, In, Sn or Zn), ωB97M-V is off by a mean of 0.16 eV (1.6%), which passes the limit of 3% that was set beforehand, as do its trends."], "members": [{"member": "SiMe4", "ωB97M-V": 9.32, "PBE0-D3(BJ)": 9.18, "r²SCAN-D4": 9.07, "B2GP-PLYP-D3(BJ)": 9.29, "CCSD(T)": 9.43}, {"member": "SiMe3(vinyl)", "ωB97M-V": 9.09, "PBE0-D3(BJ)": 8.9, "r²SCAN-D4": 8.77, "B2GP-PLYP-D3(BJ)": 9.15, "CCSD(T)": 9.31}, {"member": "Si(vinyl)4", "note": "Si(vinyl)4⁺ has 1 stretched or broken Si–C bond (2.93 Å), 1 new Si–C contact at a bonding distance (1.84 Å) and 1 new C–C contact at a bonding distance (1.42 Å). So this value isn't comparable with an intact ion's.", "ωB97M-V": 7.55, "PBE0-D3(BJ)": 7.23, "r²SCAN-D4": 7.16, "B2GP-PLYP-D3(BJ)": 7.6, "CCSD(T)": 7.78}], "agreement": {"margin": 0.05, "all methods": {"on_each_member's_sign": {"agree": 3, "disagree": 0}, "on_each_pair's_order": {"agree": 3, "disagree": 0}}, "PBE0-D3(BJ) against ωB97M-V": {"on_each_member's_sign": {"agree": 3, "disagree": 0}, "on_each_pair's_order": {"agree": 3, "disagree": 0}, "mean_difference": -0.217, "mean_absolute_difference_as_percent_of_the_mean_size": 2.5, "mean_absolute_difference_in_changes_between_members_as_percent_of_their_mean_size": 10.2}, "r²SCAN-D4 against ωB97M-V": {"on_each_member's_sign": {"agree": 3, "disagree": 0}, "on_each_pair's_order": {"agree": 3, "disagree": 0}, "mean_difference": -0.32, "mean_absolute_difference_as_percent_of_the_mean_size": 3.7, "mean_absolute_difference_in_changes_between_members_as_percent_of_their_mean_size": 7.9}, "B2GP-PLYP-D3(BJ) against ωB97M-V": {"on_each_member's_sign": {"agree": 3, "disagree": 0}, "on_each_pair's_order": {"agree": 3, "disagree": 0}, "mean_difference": 0.0267, "mean_absolute_difference_as_percent_of_the_mean_size": 0.5, "mean_absolute_difference_in_changes_between_members_as_percent_of_their_mean_size": 5.1}, "CCSD(T) against ωB97M-V": {"on_each_member's_sign": {"agree": 3, "disagree": 0}, "on_each_pair's_order": {"agree": 3, "disagree": 0}, "mean_difference": 0.187, "mean_absolute_difference_as_percent_of_the_mean_size": 2.2, "mean_absolute_difference_in_changes_between_members_as_percent_of_their_mean_size": 6.8}}}, {"quantity": "the peak of the total cross section for ionisation by electrons, in Å²", "methods_and_checks": ["The binary-encounter-Bethe (BEB) model, on PySCF's Hartree–Fock orbitals with its threshold moved to DFT's ionisation energy, or on G₀W₀'s levels from ωB97X-D3(BJ). Both have core potentials beyond Ne. On 13 measured peak cross sections of main-group molecules (etchants, CO2 and halides of Si, Ga, Ge and Sn), BEB on Hartree–Fock's levels is off by a mean of 1.54 Å² (20.6%), and it misses the limits that were set beforehand (20% in values, 50% in their differences, and 85% of those with the right sign). On those 13, BEB on G₀W₀'s levels is off by 22.7%, and misses the limits too. On 7 more (alcohols, oxides of nitrogen and C2H2), which are too few to judge, the two are off by 12.5% and 20.6%, or 16.1% and 19.5% with a rough value for SiMe4."], "members": [{"member": "SiMe4", "BEB on Hartree–Fock's levels": 15.5, "BEB on G₀W₀'s levels": 16.5}, {"member": "SiMe3(vinyl)", "BEB on Hartree–Fock's levels": 16.7, "BEB on G₀W₀'s levels": 18.5}, {"member": "Si(vinyl)4", "BEB on Hartree–Fock's levels": 22.2, "BEB on G₀W₀'s levels": 24.6}], "agreement": {"BEB on G₀W₀'s levels against BEB on Hartree–Fock's levels": {"on_each_member's_sign": {"agree": 3, "disagree": 0}, "on_each_pair's_order": {"agree": 3, "disagree": 0}, "mean_difference": 1.73, "mean_absolute_difference_as_percent_of_the_mean_size": 9.6, "mean_absolute_difference_in_changes_between_members_as_percent_of_their_mean_size": 20.9}}}, {"quantity": "the mean static electronic polarisability, in Å³", "methods_and_checks": ["ωB97M-V without its VV10 term, in PySCF, with all electrons in x2c-TZVPPall and diffuse functions. The polarisability is the electronic part alone, from the dipole in small static fields. The check that follows covers only the members that are marked as within it. On 16 measured polarisabilities (of hydrides, halides, three metallocenes and OsO4), ωB97M-V is off by a mean of 0.31 Å³ (3.6%), which passes the limit of 6% that was set beforehand, as do its trends."], "members": [{"member": "SiMe4", "ωB97M-V": 11.6}, {"member": "SiMe3(vinyl)", "ωB97M-V": 13.4}, {"member": "Si(vinyl)4", "ωB97M-V": 18.6}]}]}